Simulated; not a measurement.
{"step": "CH2CNH* → CH2CN* + H*", "face": "NiSi(010)", "about": "Part of a network of reactions for the thermal atomic layer deposition of NiSi on itself. The slab was cut from the crystal at rev-vdW-DF2's lattice (a = 5.156, b = 3.364, c = 5.600 Å), and is 6.7 Å thick, with its lowest 40% of atoms held and Ni and Si outermost. In rev-vdW-DF2 its surface energy is 16% above that of the lowest face that was tried, (111), at chemical potentials midway between those of the film's equilibria with its two neighbouring solids. In rev-vdW-DF2's tests of this slab with Cl, CO and an adatom, a finer k-mesh than the energies' moved an energy of adsorption by up to 0.01 eV (0.9%), a wider cell (where the site was the same) by 0.05 eV (3.9%), and more held layers by 0.03 eV (2.3%), where the percentages are of those energies' mean size. Large adsorbates in the wide cell also shift the top atoms sideways, by up to 0.5 Å, which those tests don't cover. ", "method": "Plane-wave PAW DFT in our DFT code. rev-vdW-DF2 made the structures and vibrations, from starts that learned potentials proposed, and r²SCAN+rVV10, optB88-vdW and RPBE are single points on those structures. optB88-vdW is close kin to rev-vdW-DF2, so their agreement shows little, and RPBE has no dispersion, so it binds large fragments too weakly. A star marks what is adsorbed. Each fragment is alone in its cell on a clean face, where a film that grows is crowded and rough. Energies are electronic, with no zero-point energy unless they say so. The slab is Ni40Si40, with its lowest 32 atoms held, in a cell of 1.16 nm² by 22.5 Å, with a dipole correction. Its k-mesh is 2×2 shifted for structures and 3×3 shifted for energies, which are extrapolated from a Gaussian smearing of 0.2 eV. Each energy had a search for lower electronic states. rev-vdW-DF2's also tested for a magnet, and the other methods have spin only where it found one. Wavenumbers are with the slab held still, so by the reduced mass the stretch of a bond to one of its atoms is too low, by up to about half where that atom is much the lighter. Reactants and products are each at their lowest found, and apart, from runs that aren't among those timed here. Free molecules and solids were relaxed in rev-vdW-DF2 too, in cells and meshes of their own, and each method has one cutoff for them and the slab. Atoms count as bonded within 1.22 times the sum of their covalent radii plus 0.1 Å, and hollows of different stacking aren't told apart.", "search": "The learned potential PET-MAD began 18 scans and 40 guesses with the bonds half made, and refined the lowest, which it also tried at 24 other places. Another learned potential climbed from 32 copies of the lowest tops. DFT tried 3 of the lowest paths, and a lower one may exist. Moves between sites and conformers are taken to be faster than the step. One calculator jumped between all these structures, which is the likely cause of any warning on its trajectory's energy.", "known_errors": ["Against 15 barriers of small molecules on Ru, Rh, Ir and NiAl, derived from measurements (three are those of functionals that match molecular beams, one of them RPBE), the mean absolute error was 0.41 eV (46% of the mean size) in rev-vdW-DF2, 0.50 (55%) in r²SCAN+rVV10, 0.35 (39%) in optB88-vdW and 0.16 (18%) in RPBE. On average rev-vdW-DF2 put the 7 from the gas 0.56 eV (77%) too low, the 5 splittings on the surface 0.29 eV (31%) too low and the 3 recombinations 0.28 eV (22%) too high. In rev-vdW-DF2, 29 differences between them of over 0.2 eV (0.87 on average) were 58% off, and 86% had the right sign. So rev-vdW-DF2 missed our pass mark (0.2 eV and 25%, with differences under 50% off and 85% right in sign). RPBE met it. Trends between faces are barely tested. No measured case had a halogen, a precursor or a large ligand, or was on Mo or a silicide.", "A random 162 steps were searched again on PET-MAD alone, about three times as hard and from another seed. In rev-vdW-DF2 its top was over 0.1 eV lower (about 14% of a typical barrier) in 24, and that much higher in 11. Only 10 of the lower ones were converged saddles that lead to the products, and those were at most 0.5 eV lower.", "As a test of the program alone, VASP made r²SCAN+rVV10 single points on the same structures for 1099 steps of smaller fragments without spin. Its barriers differed from our DFT code's by a mean 0.004 eV (0.6% of their mean size), and by at most 0.03."], "outcome": "The top is a saddle that was converged on DFT's forces, with a negative curvature along its mode. DFT relaxations from its two sides gave the structures before and after it. Those could stop at 0.05 eV/Å, so either may be a shelf and no true minimum.", "top_above_the_reactants_eV": {"rev-vdW-DF2": 1.37, "r²SCAN+rVV10": 1.53, "optB88-vdW": 1.39, "RPBE": 1.38, "range": "0.16 eV, 11% of their mean size (0.16 eV without RPBE)"}, "top_above_the_free_molecule_eV": {"rev-vdW-DF2": -1.48, "r²SCAN+rVV10": -1.73, "optB88-vdW": -1.42, "RPBE": -0.54, "range": "1.19 eV, 92% of their mean size (0.31 eV without RPBE)", "signs": "agree"}, "reaction_energy_eV": {"rev-vdW-DF2": 0.36, "r²SCAN+rVV10": 0.33, "optB88-vdW": 0.33, "RPBE": 0.43, "range": "0.10 eV, 28% of their mean size (0.03 eV without RPBE)", "signs": "agree"}, "rates": {"about": "By transition-state theory, at kT/h over the highest in free energy of the top and the two sides, with no tunnelling, diffusion or count of equivalent paths. Where two fragments meet, a constant is per site, and is to be multiplied by both coverages. The adsorbate's atoms vibrate harmonically on a rigid slab, with imaginary modes and those under 50 cm⁻¹ raised to that, which understates the entropy of what is loosely bound.", "°C": [200, 300, 400], "forward": {"rev-vdW-DF2_zero_point_change_to_the_top_eV": -0.2, "rev-vdW-DF2_prefactor_over_the_top_at_300_°C_per_s": "5.5e+12", "log10_rate_constant_per_s": {"rev-vdW-DF2": [0.2, 2.5, 4.0], "r²SCAN+rVV10": [-1.5, 1.1, 2.8], "optB88-vdW": [0.1, 2.3, 3.9], "RPBE": [0.2, 2.4, 4.0], "range": [1.7, 1.4, 1.2], "range_without_RPBE": [1.7, 1.4, 1.2]}}, "backward": {"rev-vdW-DF2_zero_point_change_to_the_top_eV": -0.09, "rev-vdW-DF2_prefactor_over_the_top_at_300_°C_per_s": "9.3e+12", "log10_rate_constant_per_s": {"rev-vdW-DF2": [3.1, 4.8, 6.1], "r²SCAN+rVV10": [1.0, 3.1, 4.6], "optB88-vdW": [2.5, 4.4, 5.7], "RPBE": [3.7, 5.4, 6.6], "range": [2.7, 2.3, 2.0], "range_without_RPBE": [2.1, 1.7, 1.5]}}, "from_the_gas": {"about": "Of an ideal gas that is trapped at every collision, and then either leaves or takes this step, on 15 sites a nm².", "collisions_per_site_and_s_at_10_Pa": [13000.0, 11000.0, 11000.0], "log10_chance_per_collision": {"rev-vdW-DF2": [0.0, 0.0, 0.0], "r²SCAN+rVV10": [0.0, 0.0, 0.0], "optB88-vdW": [0.0, 0.0, 0.0], "RPBE": [0.0, -0.3, -0.8], "range": [0.0, 0.3, 0.8], "range_without_RPBE": [0.0, 0.0, 0.0]}}}, "in_rev-vdW-DF2": {"apart": {"CH2CNH*": "C to 1 Ni; C to 1 Ni and 1 Si; N to 1 Si", "CH2CN*": "C to 1 Si (×2); N to 1 Ni and 1 Si", "H*": "H to 1 Si"}, "along_the_path": {"before": {"eV_against_the_top_on_the_structures_mesh": -1.16, "parting_N5–H6_Å": 1.03, "bonded": "C to 1 Si (×2); N to 1 Si"}, "top": {"eV_against_the_top_on_the_structures_mesh": 0.0, "parting_N5–H6_Å": 1.5, "bonded": "C to 1 Si (×2); N to 1 Si; H to 1 Ni"}, "after": {"eV_against_the_top_on_the_structures_mesh": -0.26, "parting_N5–H6_Å": 2.39, "bonded": "C to 1 Si (×2); N to 1 Si; H to 2 Ni"}}, "at_the_top": {"bonds_to_the_slab_Å": {"C1–Si(s)": [2.01], "C4–Si(s)": [1.91], "N5–Si(s)": [1.87], "H6–Ni(s)": [1.72]}, "own_bonds_Å": {"C1–H2": 1.1, "C1–H3": 1.1, "C1–C4": 1.49, "C4–N5": 1.31}, "bader_charge_e": -1.78, "bader_charges_e": {"C1": -0.54, "H2": 0.04, "H3": 0.04, "C4": -0.01, "N5": -1.37, "H6": 0.06}, "work_function_eV": {"clean": 5.01, "with_it": 4.82}, "d_band_centre_of_the_bonded_atoms_when_clean_eV": -1.77, "largest_move_of_a_slab_atom_Å": 0.49, "wavenumbers_cm-1": "1053i 199 260 337 386 399 508 602 691 761 954 978 1003 1099 1379 1398 2949 3014", "structure_Å": "C1 0.00 0.00 1.81; H2 -0.90 -0.54 2.15; H3 0.78 -0.03 2.58; C4 -0.32 1.37 1.31; N5 0.45 2.42 1.43; H6 1.89 2.24 1.05; Si(s) 0.65 -0.88 0.12; Si(s) -1.65 1.50 -0.05; Si(s) 0.57 3.76 0.12; Ni(s) 2.82 3.05 -0.15"}}, "notes": ["No barrier was sought between the gas and its adsorbed state."], "run_times": ["a search for a fragment's poses with the learned potential PET-MAD (86 atoms): 557 s on 16 vCPUs (Intel Xeon).", "a search for a step's saddles with the learned potential PET-MAD (86 atoms): 834 s on 16 vCPUs (AMD EPYC).", "rev-vdW-DF2 search for a saddle and its ends in our DFT code, with the learned potential PET-MAD choosing the steps, 2 runs (86 atoms): 418 to 586 s each on 16 vCPUs (AMD EPYC, Intel Xeon).", "rev-vdW-DF2 relaxation of a slab in our DFT code (80 atoms): 40 s on 16 vCPUs (Intel Xeon).", "rev-vdW-DF2 single point on a slab in our DFT code, with a search for lower electronic states, 3 runs (80 to 86 atoms): 25 to 288 s each on 16 vCPUs (AMD EPYC, Intel Xeon).", "r²SCAN+rVV10 single point on a slab in our DFT code, with a search for lower electronic states, 2 runs (80 to 86 atoms): 243 to 267 s each on 16 vCPUs (Intel Xeon).", "optB88-vdW single point on a slab in our DFT code, with a search for lower electronic states, 2 runs (80 to 86 atoms): 48 to 59 s each on 16 vCPUs (AMD EPYC, Intel Xeon).", "RPBE single point on a slab in our DFT code, with a search for lower electronic states, 2 runs (80 to 86 atoms): 28 to 49 s each on 16 vCPUs (AMD EPYC).", "searches for saddles and their ends with a learned potential, and not DFT (86 atoms): 26 s on one shared H100.", "rev-vdW-DF2 force constants of an adsorbate by finite differences in our DFT code (86 atoms): 1,425 s on 16 vCPUs (Intel Xeon)."]}